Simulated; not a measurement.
{"formula": "Sc2In4O9", "space_group": "P-3c1", "property": "point defect", "of": {"defect": "interstitial H"}, "method": {"name": "HSE06 supercell at one k-point, with the atoms held where r²SCAN left them after a search in PBEsol, and corrected for its size", "program": "VASP 6.6.1, with our DFT code for the band gap and the permittivities, and pydefect 0.10.1 for the correction", "known_error": "Hydrogen's levels were 0.09 eV from measured ones on average in eight semiconductors, though in wide gaps it came out deep where a shallow state is also seen."}, "notes": ["Charges from +1 to −1 were calculated, in a supercell of 120 atoms whose images lie 10.9 Å apart. There, at one mean-value k-point, away from Γ, VASP relaxed twelve defect structures with PBEsol, and then, with r²SCAN, the best at each charge that the defect held. A relaxation stops, often at its first step in the second functional, once it is predicted to gain under 4 meV more in the first or 8 meV in the second, and that gain is counted. One that runs out of steps may have up to 50 meV left. The size correction (after Kumagai and Oba) uses a static permittivity of 13.3 to 15.8 by axis.", "Only its likeliest places were calculated, so a lower one may have been missed. Only the nearest neighbours are listed, so longer bonds may be left out.", "The remaining notes are on the crystal's structure and ground state.", "The gap in r²SCAN is typically 20 to 30% too narrow, by our tests."], "caution": "Some of these results are doubtful; see the notes after them.", "values": {"host_band_gap_eV": 4.01, "stable_charges": [1, 0], "transition_levels": [{"charges": "+1/0", "above_valence_band_eV": 3.99, "below_conduction_band_eV": 0.02, "kind": "shallow donor"}]}, "structure": {"cell": {"a": 5.441, "c": 14.524}, "sites": [["Sc", "4c", 0, 0, 0.1448], ["In", "4d", "1/3", "2/3", 0.0233], ["In", "4d", "1/3", "2/3", 0.3096], ["O", "6f", 0.2903, 0, 0.25], ["O", "12g", 0.0359, 0.3604, 0.9161]], "relaxed_in": "r²SCAN", "starting_structure": "a calculated one from the Alexandria database"}, "ground_state": {"method": "r²SCAN", "program": "our DFT code", "energy_above_hull_meV_per_atom": 41, "magnetic_order": "none"}, "notes_on_the_results": {"notes": ["VASP then ran HSE06 on three of the defect's structures and on the perfect cell, with the atoms held. Those are the states that were stable in r²SCAN or might become so, and the hybrid hasn't tested any other charge. The valence-band top is the perfect cell's highest level, moved by r²SCAN's step from its k-point to the true top, and the gap of 4.0 eV is HSE06's by our DFT code.", "As the Fermi level rises through the gap, the defect's charge goes from +1 to 0. (+1/0) is shallow: no deeper state of its electron was found, and a hydrogen-like model with a calculated band mass of 0.32 free-electron masses binds it by roughly 0.022 eV. No negative state was found to be stable in the gap (though the crossing (+1/−1) lies only 0.08 eV inside the conduction band).", "Counting from the valence-band top, the study from r²SCAN's energies, in the same gap, has (+1/−1) at 3.95 eV.", "At a charge of +1, it has 1 O at 1.00 Å.", "A shallow level's depth isn't the hybrid's own, since the model takes its mass and permittivity from the study in r²SCAN. HSE06 often makes so wide a gap too narrow, by a few tenths of an eV or, in the widest, by over 2 eV, so levels may lie further from one edge or both than is given, and one just inside the true gap may be missed."]}, "run_times": {"this_property": ["Our DFT code, r²SCAN single point (30 atoms, 36 k-points): 14 s on 4 vCPUs (Intel Xeon).", "Our DFT code, HSE06 single point with band energies (30 atoms, 36 k-points, bands at 2 k-points): 3.5 min on 16 vCPUs (Intel Xeon).", "Our DFT code, r²SCAN single point with band energies (30 atoms, 54 k-points, bands at 4 k-points): 11 s on 4 vCPUs (Intel Xeon 6975P-C).", "Our DFT code, r²SCAN DFPT Γ-point phonons, permittivity and Born charges with their ground state (30 atoms, 36 k-points, further k-points of its own for the field's response): 2.0 min on 16 vCPUs (Intel Xeon).", "pydefect, finite-size charge corrections, 20 runs: 2 to 5 s each on 4 vCPUs, summing to 54 s.", "Its runs, timed or not, include those on the perfect crystal, and the semilocal search for the defect's structures."]}}